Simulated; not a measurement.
{"formula": "Cr3Pt12In", "space_group": "P4/mmm", "property": "orbital make-up of the electronic states", "method": {"name": "r²SCAN, with Löwdin's projections of the states", "program": "our DFT code", "known_error": "In our tests on 61 crystals, our DFT code and VASP agreed within 0.05 eV on a centre and 1 point on a share nine times in ten, but another choice of orbitals often changes a share by 10 to 60% of itself, and typically moves a centre by 0.1 eV, or by 0.3 for an early metal's d and 0.7 for a metal's p."}, "notes": ["Our DFT code projects the states on free atoms' orbitals, made orthogonal by Löwdin's method, and our own script averages over energy, so counts and shares are approximate.", "A shell's centre is the mean energy of the middle 80% of its filled states, over all its element's atoms, and its marks are the means around their 10% and 90% points. Its count includes its share of the bonds, so a formally empty shell has one too.", "Energies are from the Fermi level, and states are counted down to −12 eV, or −17 for Cr 3d, In 5s and In 5p. A shell may have gaps between its marks, so its centre is a mean and needn't be a level. Weight in a distant band can pull a mark far out, and the centre too.", "Densities of states are of both spins, and are converged to about 5%, except beside narrow peaks and in dips. Those at the Fermi level are averaged over about 0.1 eV, so beside a steep edge they take in its tail.", "The rest of the states lies in shells that aren't named, such as most elements' outer s, or in no orbital, as between the atoms. Most metals' empty p shells aren't projected on, so their neighbours' counts and shares take in part of that weight.", "These states are calculated without spin–orbit coupling, which would split In 5p and Pt 5d.", "The remaining notes are on the crystal's structure and ground state.", "r²SCAN puts the magnetic metals Cr, Fe and Co too low in energy beside many of their compounds, so one that has been made can seem unstable, most of all where that element is among its competing phases.", "r²SCAN can give a metal moments that are too large, or that the real one lacks, and can choose the wrong order."], "caution": "The crystal's structure or ground state is in some doubt; see the notes after the results.", "structure": {"cell": {"a": 3.93, "c": 15.714}, "sites": [["Cr", "1a", 0, 0, 0], ["Cr", "2g", 0, 0, 0.2457], ["Pt", "1c", 0.5, 0.5, 0], ["Pt", "1d", 0.5, 0.5, 0.5], ["Pt", "2h", 0.5, 0.5, 0.2456], ["Pt", "4i", 0, 0.5, 0.123], ["Pt", "4i", 0, 0.5, 0.3676], ["In", "1b", 0, 0, 0.5]], "relaxed_in": "r²SCAN", "starting_structure": "a guess, made by putting other elements into a known structure and scaling its cell"}, "values": {"filled_shells": {"Cr 3d": {"electrons_per_atom": 4.9, "centre_eV": -2.09, "lower_mark_eV": -5.3, "upper_mark_eV": -0.3}, "Pt 5d": {"electrons_per_atom": 9.0, "centre_eV": -3.55, "lower_mark_eV": -6.0, "upper_mark_eV": -1.0}, "In 5s": {"electrons_per_atom": 1.1, "centre_eV": -6.69, "lower_mark_eV": -9.5, "upper_mark_eV": -1.1}, "In 5p": {"electrons_per_atom": 2.1, "centre_eV": -4.83, "lower_mark_eV": -7.9, "upper_mark_eV": -1.4}}, "states_at_the_fermi_level_per_eV_per_atom": 1.1, "mean_states_per_eV_per_atom_in_ranges_from_the_fermi_level": {"−1.5 to 0 eV": 1.02, "−0.3 to 0 eV": 1.07, "0 to 0.3 eV": 0.94, "0 to 1.5 eV": 0.45}, "shares_at_the_fermi_level_percent": {"Pt 5d": 68, "Cr 3d": 25, "In 5p": 1, "the rest": 5}, "states_at_the_fermi_level_per_eV_per_atom_of_its_element": {"Cr 3d": 1.48, "Pt 5d": 1.0, "In 5s": 0.048, "In 5p": 0.11}}, "ground_state": {"method": "r²SCAN", "program": "our DFT code", "energy_above_hull_meV_per_atom": 2, "magnetic_order": "antiferromagnetic"}, "notes_on_the_results": {"notes": ["Within 1.5 eV of the Fermi level the density of states, per eV and atom and averaged over about 0.1 eV, is highest (1.13) at the lower end of that range. Within 1.5 eV of the Fermi level it is lowest (0.15) at +1.40 eV.", "The remaining notes are on the crystal's structure and ground state.", "In its magnetic order, a distortion shifts atoms by up to 0.04 Å, which is averaged out in the structure that is given."]}, "run_times": {"this_property": ["Our DFT code, r²SCAN single point with density of states (64 atoms, 81 k-points, 425-point k-mesh for the density of states, spin-polarised): 14 min on 16 vCPUs (AMD EPYC)."]}}